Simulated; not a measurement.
{"material": "Ti(0001) on MgO(110) (rock salt structure)", "family": "metal films on oxides and halides", "design": {"metal": "Ti(0001)", "substrate": "MgO(110)"}, "interface": "Ti(0001) on MgO(110) (rock salt structure)", "metal_structure": "hcp", "model": "A clean film on a clean face, at 0 K. It is strained to a common cell with at least six of its atoms to a layer, and never to a smaller one or a multiple of that, even where the two lattices match, so it usually meets the face at many different sites. The work of adhesion is the work to part them, or twice the metal's surface energy if that is less. The contact angle follows from it by the Young–Dupré equation.", "method": "r²SCAN+rVV10 with PAW at 450 eV, in the DFT code. The learned potential PET-MAD searched for the face's reconstruction and the film's placing, and DFT relaxed the lowest that it found, with the ceramic's lower half held and the film's outer layers rigid. There is no dipole correction. Each material's crystal and surface energy, and an insulator's band edges, were calculated once beforehand, and aren't among this design's timed runs.", "check_against_measurements": {"summary": "The work of adhesion was compared with published wetting, mostly read at second hand (Harding 1970, Ogino 1973, Li 1992, Gladkikh 2015, and others). Nearly all is of liquid drops, whose works were divided by 0.78, the median ratio of the liquids' measured tensions to the calculated surface energies. On 46 pairs, changes were 0.73 J/m² off, against 0.84 for predicting none, but changes of substrate alone were no better than predicting none, and Fe, Co and Ni on silica came out about 1 J/m² too low. So the least change is supported only for a change of metal. A single contact angle, fitted to all pairs, does better, at 0.60. Pairs that reacted in the laboratory were left out, though some are allowed here, such as Ti on MgO. The angle was not scored, and the height and the barrier are unchecked. Three pairs that were found later, on Y₂O₃ and BaTiO₃, were missed by 0.4 to 0.6 J/m², and leave those figures nearly as they are. Only 16 of the listed crystals were compared, so the rest are unchecked, as are films of Sb, Bi and compounds.", "properties": {"work of adhesion": {"bar": "missed, with an error in a change of 0.73 J/m² where at most 0.45 was allowed, and 73% of signs right where 80% were needed", "least_change_taken_as_resolved": "0.8 J/m²"}}, "failed": {"a work of adhesion's change between two substrates": "an error in a change of 0.68 J/m², against a bar of 0.45 and 0.60 for predicting no change"}}, "caution": "Some of these results are doubtful; see the notes after them.", "work_of_adhesion_J_per_m2": 2.89, "work_to_part_J_per_m2": 2.89, "work_to_part_before_sides_relax_J_per_m2": 3.72, "work_to_part_by_PET_MAD_J_per_m2": 2.51, "given_back_as_sides_relax_J_per_m2": {"film": 0.7, "ceramic": 0.12}, "contact_angle_degrees": 78, "metal_surface_energy_J_per_m2": 2.4, "ceramic_surface_energy_mean_of_both_faces_J_per_m2": 2.67, "first_layer_above_highest_ceramic_atom_angstrom": 2.21, "first_layer_to_nearest_ceramic_atom": {"Ti–O": {"least_angstrom": 1.96, "mean_angstrom": 2.68, "film_atoms": 10, "film_atoms_near_the_least": 5, "near_means_within_angstrom": 0.35}, "Ti–Mg": {"least_angstrom": 2.82, "mean_angstrom": 2.92, "film_atoms": 10, "film_atoms_near_the_least": 10, "near_means_within_angstrom": 0.35}}, "in_the_top_angstrom_of_a_cell_of_the_bare_face": "1 O and 1 Mg", "area_angstrom2": 74.7, "film_principal_strains": [0.0131, -0.0073], "angle_as_laid_between_film_shortest_in_plane_bond_and_face_shortest_repeat_degrees": 25.2, "k_mesh": [5, 2, 1], "electron_barrier_with_HSE06_edges_eV": 2.25, "ceramic_HSE06_gap_on_its_mesh_eV": 6.61, "barrier_range_over_the_middle_atoms_eV": 0.32, "barrier_definition": "The bulk's HSE06 conduction edge, lined up on the electrostatic potential at the slab's middle atoms, less the slab's r²SCAN+rVV10 Fermi level. The range is the span of those atoms' line-ups. That span is between single sites of a thin, relaxed slab, and isn't the mean's error. In 173 test designs the innermost atoms alone moved the mean by at most about 0.25 eV.", "bulk_HSE06_and_r2SCAN_edges_seconds_on_16_CPUs": 3, "structure_relaxed_by_PET_MAD": {"cell_angstrom": [[2.966, 4.195, 0.0], [-11.866, 8.39, 0.0], [0.0, 0.0, 27.723]], "elements": ["O", "O", "O", "O", "O", "O", "Mg", "Mg", "Mg", "Mg", "Mg", "Mg", "O", "O", "O", "O", "O", "O", "Mg", "Mg", "Mg", "Mg", "Mg", "Mg", "O", "O", "O", "O", "O", "O", "Mg", "Mg", "Mg", "Mg", "Mg", "Mg", "O", "O", "O", "O", "O", "O", "Mg", "Mg", "Mg", "Mg", "Mg", "Mg", "O", "O", "O", "O", "O", "O", "Mg", "Mg", "Mg", "Mg", "Mg", "Mg", "O", "O", "O", "O", "O", "O", "Mg", "Mg", "Mg", "Mg", "Mg", "Mg", "Ti", "Ti", "Ti", "Ti", "Ti", "Ti", "Ti", "Ti", "Ti", "Ti", "Ti", "Ti", "Ti", "Ti", "Ti", "Ti", "Ti", "Ti", "Ti", "Ti", "Ti", "Ti", "Ti", "Ti", "Ti", "Ti", "Ti", "Ti", "Ti", "Ti", "Ti", "Ti", "Ti", "Ti", "Ti", "Ti", "Ti", "Ti", "Ti", "Ti"], "positions_angstrom": [[-8.902, 10.49, 5.5], [-5.936, 6.295, 5.5], [-8.902, 6.295, 5.5], [-2.969, 6.295, 5.5], [-0.003, 2.1, 5.5], [-2.969, 2.1, 5.5], [-8.902, 8.39, 5.569], [-2.969, 8.39, 5.569], [-5.935, 8.39, 5.569], [-2.969, 4.195, 5.569], [2.964, 4.195, 5.569], [-0.002, 4.195, 5.569], [-7.418, 8.391, 6.916], [-4.452, 4.196, 6.916], [-4.452, 8.391, 6.916], [-1.485, 4.196, 6.916], [-10.384, 8.391, 6.916], [1.481, 4.196, 6.916], [-7.417, 10.488, 6.87], [-4.451, 6.293, 6.87], [-7.417, 6.293, 6.87], [-1.484, 6.293, 6.87], [1.482, 2.097, 6.87], [-1.484, 2.097, 6.87], [-8.899, 10.488, 8.44], [-5.933, 6.293, 8.44], [-8.899, 6.293, 8.44], [-2.966, 6.293, 8.44], [-0.0, 2.098, 8.44], [-2.966, 2.098, 8.44], [-8.899, 8.39, 8.44], [-5.933, 4.195, 8.44], [-5.933, 8.39, 8.44], [-2.966, 4.195, 8.44], [0.0, 0.0, 8.44], [-0.0, 4.195, 8.44], [-7.424, 8.386, 9.921], [-4.452, 4.198, 9.928], [-4.452, 8.383, 9.924], [-1.486, 4.189, 9.927], [-10.381, 8.398, 9.919], [1.483, 4.205, 9.92], [-7.417, 10.489, 9.88], [-4.453, 6.294, 9.885], [-7.421, 6.28, 9.886], [-1.487, 6.294, 9.899], [1.489, 2.111, 9.885], [-1.482, 2.094, 9.868], [-8.893, 10.53, 11.402], [-5.953, 6.296, 11.43], [-5.948, 10.463, 11.4], [-2.959, 6.286, 11.431], [0.027, 2.096, 11.406], [-0.014, 6.286, 11.432], [-8.913, 8.4, 11.37], [-2.972, 8.386, 11.431], [-5.965, 8.381, 11.443], [-2.978, 4.189, 11.433], [2.992, 4.205, 11.443], [-0.006, 4.197, 11.407], [-7.549, 8.387, 12.866], [-4.443, 4.209, 12.844], [-4.458, 8.363, 12.824], [-1.495, 4.128, 12.854], [-10.298, 8.424, 12.897], [1.433, 4.256, 12.832], [-7.404, 10.496, 12.837], [-4.458, 6.311, 12.828], [-7.457, 6.283, 12.854], [-1.482, 6.266, 12.91], [1.514, 2.136, 12.874], [-1.426, 2.077, 12.766], [-6.19, 10.089, 15.536], [-3.387, 10.802, 15.552], [-8.606, 11.338, 15.362], [-5.89, 12.669, 14.431], [-10.869, 12.753, 14.797], [-8.713, 14.394, 15.586], [-14.594, 14.653, 15.693], [-10.545, 16.482, 14.833], [-16.105, 16.744, 14.8], [-13.38, 16.94, 14.807], [-7.182, 11.465, 17.622], [-4.579, 12.579, 17.353], [-9.71, 12.9, 17.543], [-6.789, 14.261, 17.519], [-11.873, 14.722, 16.971], [-9.378, 16.105, 17.512], [-14.295, 16.577, 17.494], [-11.684, 17.476, 17.761], [-4.762, 9.622, 17.642], [-13.786, 19.331, 17.651], [-6.516, 9.764, 19.91], [-3.846, 11.022, 19.91], [-8.889, 11.442, 19.91], [-6.219, 12.7, 19.91], [-11.262, 13.12, 19.91], [-8.592, 14.378, 19.91], [-13.635, 14.798, 19.91], [-10.966, 16.056, 19.91], [-16.009, 16.476, 19.91], [-13.339, 17.734, 19.91], [-7.208, 11.302, 22.223], [-4.538, 12.56, 22.223], [-9.581, 12.98, 22.223], [-6.911, 14.238, 22.223], [-11.954, 14.658, 22.223], [-9.284, 15.916, 22.223], [-14.327, 16.336, 22.223], [-11.658, 17.595, 22.223], [-4.835, 9.624, 22.223], [-14.031, 19.273, 22.223]]}, "structure_relaxed_by_DFT": {"cell_angstrom": [[2.966, 4.195, 0.0], [-11.866, 8.39, 0.0], [0.0, 0.0, 27.723]], "elements": ["O", "O", "O", "O", "O", "O", "Mg", "Mg", "Mg", "Mg", "Mg", "Mg", "O", "O", "O", "O", "O", "O", "Mg", "Mg", "Mg", "Mg", "Mg", "Mg", "O", "O", "O", "O", "O", "O", "Mg", "Mg", "Mg", "Mg", "Mg", "Mg", "O", "O", "O", "O", "O", "O", "Mg", "Mg", "Mg", "Mg", "Mg", "Mg", "O", "O", "O", "O", "O", "O", "Mg", "Mg", "Mg", "Mg", "Mg", "Mg", "O", "O", "O", "O", "O", "O", "Mg", "Mg", "Mg", "Mg", "Mg", "Mg", "Ti", "Ti", "Ti", "Ti", "Ti", "Ti", "Ti", "Ti", "Ti", "Ti", "Ti", "Ti", "Ti", "Ti", "Ti", "Ti", "Ti", "Ti", "Ti", "Ti", "Ti", "Ti", "Ti", "Ti", "Ti", "Ti", "Ti", "Ti", "Ti", "Ti", "Ti", "Ti", "Ti", "Ti", "Ti", "Ti", "Ti", "Ti", "Ti", "Ti"], "positions_angstrom": [[-8.902, 10.49, 5.5], [-5.936, 6.295, 5.5], [-8.902, 6.295, 5.5], [-2.969, 6.295, 5.5], [-0.003, 2.1, 5.5], [-2.969, 2.1, 5.5], [-8.902, 8.39, 5.569], [-2.969, 8.39, 5.569], [-5.935, 8.39, 5.569], [-2.969, 4.195, 5.569], [2.964, 4.195, 5.569], [-0.002, 4.195, 5.569], [-7.418, 8.391, 6.916], [-4.452, 4.196, 6.916], [-4.452, 8.391, 6.916], [-1.485, 4.196, 6.916], [-10.384, 8.391, 6.916], [1.481, 4.196, 6.916], [-7.417, 10.488, 6.87], [-4.451, 6.293, 6.87], [-7.417, 6.293, 6.87], [-1.484, 6.293, 6.87], [1.482, 2.097, 6.87], [-1.484, 2.097, 6.87], [-8.899, 10.488, 8.44], [-5.933, 6.293, 8.44], [-8.899, 6.293, 8.44], [-2.966, 6.293, 8.44], [0.0, 2.098, 8.44], [-2.966, 2.098, 8.44], [-8.899, 8.39, 8.44], [-5.933, 4.195, 8.44], [-5.933, 8.39, 8.44], [-2.966, 4.195, 8.44], [0.0, 0.0, 8.44], [0.0, 4.195, 8.44], [-7.425, 8.386, 9.898], [-4.453, 4.195, 9.912], [-4.455, 8.381, 9.904], [-1.482, 4.194, 9.917], [-10.384, 8.399, 9.91], [1.484, 4.207, 9.908], [-7.422, 10.489, 9.876], [-4.452, 6.29, 9.884], [-7.421, 6.279, 9.881], [-1.484, 6.294, 9.898], [1.483, 2.118, 9.89], [-1.482, 2.097, 9.889], [-8.896, 10.523, 11.383], [-5.953, 6.287, 11.4], [-5.946, 10.464, 11.374], [-2.966, 6.283, 11.407], [0.021, 2.102, 11.408], [-0.005, 6.303, 11.423], [-8.921, 8.4, 11.355], [-2.978, 8.377, 11.411], [-5.971, 8.378, 11.413], [-2.966, 4.192, 11.425], [2.986, 4.212, 11.446], [0.003, 4.208, 11.413], [-7.545, 8.382, 12.806], [-4.453, 4.186, 12.825], [-4.489, 8.363, 12.795], [-1.476, 4.186, 12.851], [-10.287, 8.404, 12.904], [1.47, 4.258, 12.811], [-7.391, 10.499, 12.792], [-4.459, 6.278, 12.809], [-7.441, 6.293, 12.814], [-1.492, 6.282, 12.882], [1.509, 2.103, 12.853], [-1.457, 2.12, 12.818], [-6.23, 10.032, 15.514], [-3.394, 10.853, 15.532], [-8.393, 11.464, 15.276], [-5.76, 12.673, 14.444], [-10.656, 12.631, 14.769], [-8.645, 14.352, 15.564], [-14.802, 14.617, 15.651], [-10.248, 16.674, 14.837], [-16.172, 16.748, 14.748], [-13.486, 16.862, 14.788], [-7.051, 11.525, 17.569], [-4.456, 12.547, 17.393], [-9.595, 12.916, 17.508], [-6.599, 14.283, 17.414], [-11.861, 14.724, 16.448], [-9.235, 16.08, 17.467], [-14.132, 16.473, 17.49], [-11.544, 17.423, 17.64], [-4.637, 9.481, 17.51], [-13.702, 19.241, 17.663], [-6.378, 9.734, 19.839], [-3.708, 10.993, 19.839], [-8.751, 11.412, 19.839], [-6.081, 12.671, 19.839], [-11.124, 13.09, 19.839], [-8.454, 14.349, 19.839], [-13.497, 14.768, 19.839], [-10.827, 16.027, 19.839], [-15.87, 16.446, 19.839], [-13.2, 17.705, 19.839], [-7.07, 11.272, 22.152], [-4.4, 12.531, 22.152], [-9.443, 12.95, 22.152], [-6.773, 14.209, 22.152], [-11.816, 14.628, 22.152], [-9.146, 15.887, 22.152], [-14.189, 16.307, 22.152], [-11.52, 17.565, 22.152], [-4.697, 9.594, 22.152], [-13.893, 19.243, 22.152]]}, "notes_on_the_results": {"warnings": ["The first layer's atoms have moved sideways against one another by 0.7 Å in rms, so that layer has turned or rearranged under the rest of the film, and the results are for that structure. In PET-MAD this placing takes 2.51 J/m² to part, against a median of 2.51 for all 16."]}, "run_times": ["search of a film's placings with PET-MAD (112 atoms): 67 s on 16 vCPUs (AMD EPYC).", "r²SCAN+rVV10 relaxation of a slab, 5 runs (40 to 112 atoms): 60 to 698 s each on 16 vCPUs (AMD EPYC).", "r²SCAN+rVV10 levels of a slab (112 atoms): 259 s on 16 vCPUs (Intel Xeon)."]}